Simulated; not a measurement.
{"formula": "La2YAu2Zn2Si4", "space_group": "Immm", "property": "Bader charges", "method": {"name": "r²SCAN, with Bader's analysis of the density", "program": "our DFT code", "known_error": "In our tests on over 100 crystals, our DFT code's and VASP's mean charges of an element differed by 0.01 e in the median, and by about 0.3 e at most, in perchlorates, where our DFT code's match a calculation with all the electrons."}, "notes": ["Sites are numbered by element in the order of the structure's list, and are given only where an element's atoms differ by 0.05 e or more.", "A Bader charge is not an oxidation state: in a salt it's usually smaller, and in an alloy it also counts how the atoms share the space.", "Our own script averages the atoms' charges, and gives any maximum of the density on a bond between two like atoms of a non-metal or metalloid to those atoms.", "Electrons between the atoms, as in an electride, count as an atom's unless the density has a maximum there.", "The values leave out spin–orbit coupling."], "values": {"mean_charges_e": {"La": 1.51, "Y": 1.67, "Au": -0.84, "Zn": -0.52, "Si": -0.49}, "charges_of_unlike_sites_e": {"Si1": -0.04, "Si2": -0.94}, "mean_basin_volumes_Å3": {"La": 21.9, "Y": 17.4, "Au": 21.3, "Zn": 19.5, "Si": 20.5}}, "structure": {"cell": {"a": 4.236, "b": 4.299, "c": 24.69}, "sites": [["La", "4i", 0, 0, 0.1452], ["Y", "2b", 0, 0.5, 0.5], ["Au", "4j", 0.5, 0, 0.2506], ["Zn", "4i", 0, 0, 0.4067], ["Si", "4i", 0, 0, 0.3089], ["Si", "4j", 0.5, 0, 0.4529]], "relaxed_in": "r²SCAN", "starting_structure": "a calculated one from the Open Quantum Materials Database"}, "ground_state": {"method": "r²SCAN", "program": "our DFT code", "energy_above_hull_meV_per_atom": 79, "magnetic_order": "none"}, "run_times": {"this_property": ["Our DFT code, r²SCAN single point with Bader charges (11 atoms, 400 k-points): 42 s on 4 vCPUs (AMD EPYC)."]}}